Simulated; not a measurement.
{"formula": "C14H17NO5", "space_group": "P2_1", "property": "relaxed structure and formation energy", "method": {"name": "r²SCAN+rVV10", "program": "dft", "known_error": "On molecular and organic crystals with hydrogen in our tests, none with a Hubbard U, it put 14 formation energies 0.1 eV per atom below their measured enthalpies, and made volumes 5% too small, on average. Its competing phases and elements may have used any of our builds. Put on one zero, their energies agreed within 0.13 meV per atom in nine of ten, but about one magnetic run in fifty ended in another state."}, "notes": ["The hull is built from a list of measured and predicted phases of these elements, in the same method. Most of those were relaxed by a learned potential and then loosely by DFT, which in a few left the potential's cell as it was.", "The formation energy leaves out zero-point energy, which matters with so much hydrogen.", "The cohesive energy is relative to free atoms, and not to free molecules.", "An organic compound can lie far above the hull and still keep, since its bonds change only over high barriers.", "The groups are judged by their atoms' distances, and leave out bonds to metals.", "A label such as C1 counts that element's sites, in the structure's order.", "The formation energy is relative to graphite, H₂ molecules, O₂ molecules and N₂ molecules.", "Our list of phases has no other structure of this formula, so none was compared.", "In a crystal of molecules, the gap in r²SCAN+rVV10 was typically 35 to 45% narrower than by G₀W₀ in our tests."], "values": {"formation_energy_eV_per_atom": -0.239, "energy_above_hull_meV_per_atom": 269, "cohesive_energy_eV_per_atom": 4.74, "band_gap_eV": 2.75, "gap_is_direct": false, "least_direct_gap_eV": 2.79, "density_g_per_cm3": 1.41, "volume_Å3_per_atom": 8.86, "magnetic_order": "none", "covalent_groups_of_non_metals_per_formula_unit": {"C14H17NO5": 1}, "dimensions_of_bonding": 0, "is_polar": true, "nearest_neighbours_Å": {"C–H": 1.08, "C–O": 1.21, "O–N": 1.22, "C–C": 1.39}, "neighbours": {"C1": "2 H at 1.09 Å (110° apart), 1 N at 1.50 Å and 1 C at 1.53 Å (N–C–C 109°)", "C2, C3, C6, C7 and C8": "1 H at 1.08 Å and 2 C at 1.39 to 1.40 Å (C–C–C 120 to 121°)", "C4": "1 H at 1.09 Å and 3 C (1 at 1.51, 1 at 1.53 and 1 at 1.56 Å)", "C5": "3 C (2 at 1.40 and 1 at 1.51 Å)", "C9 and C12": "3 H at 1.09 Å and 1 C at 1.50 to 1.52 Å", "C10": "4 C at 1.52 to 1.56 Å", "C11": "1 O at 1.21 Å and 2 C at 1.50 and 1.55 Å", "C13": "2 O at 1.21 and 1.33 Å (124° apart) and 1 C at 1.53 Å", "C14": "3 H (1 at 1.08 and 2 at 1.09 Å) and 1 O at 1.45 Å", "H1, H2, H3, H4, H5, H6, H7, H8, H9, H10, H11, H12, H13, H14, H15, H16 and H17": "1 C at 1.08 to 1.09 Å", "O1 and O2": "1 N at 1.22 to 1.23 Å", "O3 and O5": "1 C at 1.21 Å", "O4": "2 C at 1.33 and 1.45 Å (115° apart)", "N": "2 O at 1.22 and 1.23 Å (124° apart) and 1 C at 1.50 Å"}, "lowest_mixture_of_other_formulas": [{"formula": "C", "share_of_atoms": 0.351}, {"formula": "H2O", "space_group": "R-3", "share_of_atoms": 0.324, "formation_energy_eV_per_atom": -1.067, "structure_is_from": "the Materials Project"}, {"formula": "NH3·H2O", "space_group": "Pbca", "share_of_atoms": 0.189, "formation_energy_eV_per_atom": -0.675}, {"formula": "CH4", "space_group": "I-43m", "share_of_atoms": 0.135, "formation_energy_eV_per_atom": -0.258, "structure_is_from": "the Materials Project"}], "energy_above_that_mixture_meV_per_atom": 269}, "structure": {"cell": {"a": 10.063, "b": 5.865, "c": 11.207, "beta": 97.32}, "sites": [["C", "2a", 0.0247, 0, 0.138], ["C", "2a", 0.1163, 0.8673, 0.3943], ["C", "2a", 0.1214, 0.8543, 0.5188], ["C", "2a", 0.1578, 0.0833, 0.2049], ["C", "2a", 0.1632, 0.0604, 0.34], ["C", "2a", 0.1737, 0.0342, 0.5908], ["C", "2a", 0.2151, 0.2401, 0.4137], ["C", "2a", 0.2212, 0.2272, 0.5379], ["C", "2a", 0.2591, 0.7072, 0.1393], ["C", "2a", 0.2758, 0.9647, 0.1515], ["C", "2a", 0.2938, 0.0772, 0.0294], ["C", "2a", 0.3924, 0.9676, 0.9573], ["C", "2a", 0.4047, 0.0131, 0.2363], ["C", "2a", 0.4604, 0.8036, 0.668], ["H", "2a", -0.0033, 0.8281, 0.1608], ["H", "2a", 0.0234, 0.0165, 0.0409], ["H", "2a", 0.0725, 0.7261, 0.3405], ["H", "2a", 0.0833, 0.7032, 0.5585], ["H", "2a", 0.1657, 0.2637, 0.1833], ["H", "2a", 0.1771, 0.0245, 0.6878], ["H", "2a", 0.1739, 0.662, 0.0736], ["H", "2a", 0.2442, 0.6346, 0.2261], ["H", "2a", 0.2512, 0.3921, 0.3732], ["H", "2a", 0.2624, 0.3677, 0.5935], ["H", "2a", 0.3479, 0.6266, 0.1124], ["H", "2a", 0.3516, 0.8058, 0.9204], ["H", "2a", 0.3678, 0.7339, 0.6932], ["H", "2a", 0.4094, 0.0788, 0.883], ["H", "2a", 0.4602, 0.9886, 0.6701], ["H", "2a", 0.4869, 0.929, 0.0133], ["H", "2a", 0.4765, 0.741, 0.5792], ["O", "2a", 0.0805, 0.8532, 0.8583], ["O", "2a", 0.1725, 0.5684, 0.7777], ["O", "2a", 0.232, 0.247, -0.0051], ["O", "2a", 0.4281, 0.2364, 0.2444], ["O", "2a", 0.4751, 0.8693, 0.2893], ["N", "2a", 0.0852, 0.651, 0.83]], "relaxed_in": "r²SCAN+rVV10", "before_relaxation": {"source": "a measured one from the Crystallography Open Database", "space_group": "P2_1", "cell": {"a": 10.292, "b": 5.978, "c": 11.351, "beta": 98.1}, "sites": [["C", "2a", 0.026, 0, 0.141], ["C", "2a", 0.1172, 0.8688, 0.3962], ["C", "2a", 0.1227, 0.8567, 0.5191], ["C", "2a", 0.1571, 0.0811, 0.2088], ["C", "2a", 0.1626, 0.0578, 0.3428], ["C", "2a", 0.1735, 0.0325, 0.5901], ["C", "2a", 0.2131, 0.2341, 0.4161], ["C", "2a", 0.2194, 0.2213, 0.5388], ["C", "2a", 0.2567, 0.7113, 0.1441], ["C", "2a", 0.273, 0.9647, 0.1571], ["C", "2a", 0.2897, 0.0755, 0.0363], ["C", "2a", 0.388, 0.9743, 0.9665], ["C", "2a", 0.3997, 0.0131, 0.2419], ["C", "2a", 0.4632, 0.7998, 0.6689], ["H", "2a", 0.0093, 0.8438, 0.1637], ["H", "2a", 0.0292, 0.0042, 0.0543], ["H", "2a", 0.0823, 0.747, 0.3481], ["H", "2a", 0.0913, 0.727, 0.5544], ["H", "2a", 0.1634, 0.2446, 0.1918], ["H", "2a", 0.177, 0.0236, 0.6741], ["H", "2a", 0.1815, 0.6781, 0.0836], ["H", "2a", 0.242, 0.6467, 0.2204], ["H", "2a", 0.2437, 0.365, 0.3813], ["H", "2a", 0.2551, 0.3419, 0.5874], ["H", "2a", 0.3364, 0.6468, 0.1198], ["H", "2a", 0.3546, 0.8311, 0.9328], ["H", "2a", 0.3835, 0.7284, 0.689], ["H", "2a", 0.403, 0.0759, 0.902], ["H", "2a", 0.4534, 0.9627, 0.6715], ["H", "2a", 0.4708, 0.9496, 0.0191], ["H", "2a", 0.4772, 0.7543, 0.5887], ["O", "2a", 0.0763, 0.848, 0.8557], ["O", "2a", 0.1687, 0.5681, 0.7803], ["O", "2a", 0.226, 0.2378, 0.0001], ["O", "2a", 0.4251, 0.2317, 0.246], ["O", "2a", 0.4667, 0.8746, 0.2969], ["N", "2a", 0.0817, 0.6491, 0.829]]}}, "measured": ["Measured at 130 K: a = 10.292 Å, b = 5.978 Å, c = 11.351 Å and β = 98.10° (Willig et al., Journal of the American Chemical Society, 2019; COD 4128602). The relaxed volume is 5.1% smaller. In the measured cell, the relaxed fractional coordinates put every atom but H within 0.14 Å of its measured place, and every H within 0.24 Å. A measured place of H is often rough, above all where it was found with X-rays, which hardly see H and put it too near the atom that it is bonded to."], "notes_on_the_results": {"notes": ["DFT reaches this structure both by itself and after a learned potential has taken the relaxation's first steps. No distortion of lower symmetry was looked for, except any that an order of spins or orbitals brings, so the crystal may be unstable against one.", "Its volume ends 5% smaller than in the measured structure from which it began. The calculation leaves out thermal and zero-point expansion.", "The strongest bonds, judged by their lengths, form separate C₁₄H₁₇O₅N groups, and the shortest contact between those is H–H at 2.17 Å. Between atoms other than H it is C–O at 2.99 Å.", "No moments survive from a start with parallel spins.", "The band gap is indirect, from a point near k = (0, 0.3, 0.5) to Γ. The least direct gap lies at Γ. Here k is in the reciprocal axes of the conventional cell."]}, "run_times": {"relaxation_and_ground_state": ["The learned potential PET-MAD, first guess at the structure, which DFT may not use (74 atoms): 41 s on 4 vCPUs (Intel Xeon).", "r²SCAN+rVV10 single point, 2 runs (74 atoms, 16 k-points, spin-polarised): 28 to 33 s each on 16 vCPUs (Intel Xeon).", "r²SCAN+rVV10 relaxation, 3 runs (74 atoms): from 71 s (12 k-points, 13 steps) to 90 s (16 k-points, 13 steps) on 16 vCPUs (Intel Xeon), summing to 4.0 min.", "r²SCAN+rVV10 single point with band energies, 2 runs (74 atoms, 18 k-points): 39 s (bands at 36 k-points) and 61 s (bands at 45 k-points) on 16 vCPUs (Intel Xeon).", "Together these used 1.8 vCPU-hours."]}}